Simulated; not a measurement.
{"formula": "C14H26AuF6N10Ni2O4P", "space_group": "P-1", "property": "Mössbauer parameters", "of": {"nucleus": "197Au"}, "method": {"name": "r²SCAN+rVV10", "program": "dft", "known_error": "Those of linear gold(I) were 11 to 38% too small, and those of square-planar gold(III) up to 1.9 mm/s off, most of all where the measured one is near zero. These runs use the DFT code's usual PAW data, as the ground state did."}, "notes": ["The hyperfine field rests on the calculated magnetic order, leaves out its orbital and dipolar parts, which can be as large, and isn't given as a value. It has hardly been tested at this nucleus, and may be several times off.", "Spin–orbit coupling is left out, which can move the gradients at and beside Au. In our tests it moved some heavy elements' by next to nothing, and Bi's in Bi₂Se₃ by over half.", "The gradients are those of the magnetic state, whose order, uneven filling of the orbitals or slight distortion can give a site a gradient or an asymmetry that the structure's symmetry forbids.", "The line was fitted to shifts from −1.47 to +2.45 mm/s, so one outside that range may be further off.", "The remaining notes are on the crystal's structure and ground state.", "Without a U, the gap in r²SCAN+rVV10 of a compound with moments on an open d shell can be several times too narrow.", "r²SCAN+rVV10 can choose the wrong magnetic order, or give one to a crystal that really has none."], "structure": {"cell": {"a": 7.02, "b": 7.044, "c": 14.215, "alpha": 77.53, "beta": 76.34, "gamma": 76.52}, "sites": [["Ni", "2i", 0.339, 0.3355, 0.1837], ["Au", "1a", 0, 0, 0], ["C", "2i", 0.096, 0.5572, 0.3397], ["C", "2i", 0.1315, 0.1079, 0.0811], ["C", "2i", 0.151, 0.149, 0.882], ["C", "2i", 0.2766, 0.653, 0.2918], ["C", "2i", 0.3763, 0.8332, 0.6925], ["C", "2i", 0.4055, 0.5837, 0.9994], ["C", "2i", 0.4608, 0.6303, 0.6639], ["P", "1b", 0, 0, 0.5], ["O", "2i", 0.2744, 0.5834, 0.0766], ["O", "2i", 0.3982, 0.7068, 0.9214], ["N", "2i", 0.0703, 0.4305, 0.2749], ["N", "2i", 0.2117, 0.1768, 0.1236], ["N", "2i", 0.241, 0.2375, 0.8149], ["N", "2i", 0.4468, 0.5019, 0.2564], ["N", "2i", 0.4631, 0.1007, 0.2798], ["H", "2i", 0.0222, 0.489, 0.7708], ["H", "2i", 0.0363, 0.3278, 0.6453], ["H", "2i", 0.006, 0.3162, 0.3154], ["H", "2i", 0.117, 0.464, 0.4098], ["H", "2i", 0.2443, 0.7643, 0.2282], ["H", "2i", 0.2554, 0.8242, 0.7568], ["H", "2i", 0.3119, 0.7257, 0.3444], ["H", "2i", 0.3171, 0.9365, 0.6324], ["H", "2i", 0.3614, 0.0621, 0.3408], ["H", "2i", 0.3461, 0.5675, 0.6476], ["H", "2i", 0.4244, 0.3557, 0.4027], ["H", "2i", 0.4475, 0.4271, 0.7899], ["H", "2i", 0.4783, 1.0215, 0.7522], ["F", "2i", 0.0402, 0.0089, 0.3823], ["F", "2i", 0.1424, 0.7838, 0.5117], ["F", "2i", 0.1912, 0.1025, 0.4863]], "relaxed_in": "r²SCAN+rVV10", "starting_structure": "a measured one from the Crystallography Open Database"}, "values": {"sites": {"Au": {"isomer_shift_mm_per_s": null, "quadrupole_splitting_mm_per_s": 5.67, "Vzz_1e21_V_per_m2": 53.4, "asymmetry": 0.06, "Vzz_axis": "at 90° to its shortest bond (to C)", "contact_hyperfine_field_T": null}}}, "ground_state": {"method": "r²SCAN+rVV10", "program": "dft", "energy_above_hull_meV_per_atom": 212, "magnetic_order": "antiferromagnetic"}, "notes_on_the_results": {"notes": ["The parameters are for atoms at rest. Velocities are for the γ ray of 77.3 keV. The splitting has the sign of eQVzz, for the ground level's tabulated quadrupole moment Q of +547 mb (Stone, IAEA, INDC(NDS)-0833, 2021).", "At Au the isomer shift comes out as +3.73 mm/s.", "At Au the calculation gives a contact hyperfine field of zero.", "By Löwdin's projections in the DFT code, Au's d orbitals hold 9.06 electrons, and dxy + dx²−y² − (dxz + dyz)/2 − dz² is −0.61, with z along the axis of Vzz. These counts move charge from anions to cations, so they compare only between sites with like neighbours, and to about 0.03 electron. A positive imbalance makes Vzz more positive, but uneven p orbitals, which aren't counted, often outweigh it.", "The isomer shift is against a source in Pt, from the density at the nucleus by a straight line that is fitted to the measured shifts of 12 sites. It misses those by nearly a fifth of their range, so the shift isn't given as a value.", "The remaining notes are on the crystal's structure and ground state.", "Its volume ends 6% smaller than in the measured structure from which it began. The calculation leaves out thermal and zero-point expansion."]}, "run_times": {"this_property": ["r²SCAN+rVV10 single point with electric field gradients (64 atoms, 72 k-points, spin-polarised): 5.1 min on 16 vCPUs (Intel Xeon).", "r²SCAN+rVV10 single point (64 atoms, 72 k-points, spin-polarised): 5.5 min on 16 vCPUs (AMD EPYC).", "Together these used 2.8 vCPU-hours."]}}